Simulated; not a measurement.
{"formula": "BaTaF7", "space_group": "Pa-3", "property": "point defect", "of": {"defect": "Fe on Ta's site"}, "method": {"name": "r²SCAN supercell at one k-point, searched from several starting structures in PBEsol, corrected for its size, and set against HSE06's band edges", "program": "VASP 6.6.1, with our DFT code for the band edges and the permittivity, and pydefect 0.10.1 for the correction", "known_error": "Twenty-nine levels of Ti to Cu, nearly all in tetrahedral semiconductors, were 0.2 eV from measured ones on average, but both in gaps of over 3.5 eV were 0.8 too high; formation energies were 0.5 eV off for Schottky and Frenkel pairs, nearly all in halides, and a like calculation of neutral oxygen vacancies was 0.8 eV off."}, "notes": ["The band edges are HSE06's, by our DFT code, 8.1 eV apart. Aligned by the mean electrostatic potential, HSE06's valence-band top lies 1.09 eV below r²SCAN's, and its conduction-band bottom 0.48 eV above r²SCAN's, whose gap is 6.49 eV with the supercell's settings. These values leave out spin–orbit coupling, which narrows the ground state's gap by 0.06 eV. Unless it is said below, a deep level stays put while those edges move, so its depth changes by that edge's shift.", "Only the nearest neighbours are listed, so longer bonds may be left out.", "The remaining notes are on the crystal's structure and ground state.", "The gap of a halide in r²SCAN is typically 25 to 35% too narrow, by our tests."], "caution": "Some of these results are doubtful; see the notes after them.", "values": {"stable_charges": null, "transition_levels": null, "formation_energy_with_fermi_level_at_valence_band_top_eV": null, "formation_energy_with_fermi_level_in_mid_gap_eV": null}, "structure": {"cell": {"a": 9.908}, "sites": [["Ba", "4a", 0, 0, 0], ["Ba", "4b", 0.5, 0.5, 0.5], ["Ta", "8c", 0.2234, 0.2234, 0.2234], ["F", "8c", 0.3358, 0.3358, 0.3358], ["F", "24d", 0.0529, 0.1178, 0.2561], ["F", "24d", 0.1008, 0.1348, 0.7747]], "relaxed_in": "r²SCAN", "starting_structure": "a calculated one from the Materials Project"}, "ground_state": {"method": "r²SCAN", "program": "our DFT code", "energy_above_hull_meV_per_atom": 0, "magnetic_order": "none"}, "notes_on_the_results": {"notes": ["Charges from +3 to −3 were calculated, in a supercell of 72 atoms whose images lie 9.9 Å apart. There, at one mean-value k-point, away from Γ, VASP relaxed 37 defect structures with PBEsol, and then, with r²SCAN, the best at each charge that the defect held. A relaxation stops, often at its first step in the second functional, once it is predicted to gain under 4 meV more in the first or 8 meV in the second, and that gain is counted. One that runs out of steps may have up to 50 meV left. The size correction (after Kumagai and Oba) uses a static permittivity of 10.0.", "The defect's levels aren't settled, since at a charge of +3, +2 and −1 a run didn't finish or didn't settle.", "The study goes on without counting those runs of the defect, so none of the numbers below is settled. As the Fermi level rises through the gap, the defect's charge goes from +2 to +1, then 0, then −2, then −3. (+2/+1) lies 0.87 eV above the valence-band top and 7.20 eV below the conduction-band bottom. (+1/0) lies 2.41 eV above the valence-band top and 5.65 eV below the conduction-band bottom. (0/−2) lies 3.05 eV above the valence-band top and 5.02 eV below the conduction-band bottom. It takes more than one electron at once (negative U), and there the charge −1 lies 0.21 eV higher. (−2/−3) lies 7.22 eV above the valence-band top and 0.84 eV below the conduction-band bottom.", "At a charge of −3, with four unpaired electrons and 94% of the atoms' spin on one Fe, it has 5 F at 1.96 to 2.09 Å, where Ta had 7 F at 1.93 to 2.01 Å (of which 2 F are now 3.25 to 3.34 Å away), and lies 0.4 Å off the site, and 2 F atoms have moved 1.1 Å away from the defect's site. At a charge of −2, with five unpaired electrons and 86% of the atoms' spin on one Fe, it has 5 F at 1.84 to 1.96 Å, where Ta had 7 F at 1.93 to 2.01 Å (of which 2 F are now 3.31 to 3.45 Å away), and lies 0.4 Å off the site, and 2 F atoms have moved 1.1 to 1.2 Å away from the defect's site. At a charge of 0, with five unpaired electrons and 70% of the atoms' spin on one Fe, it has 6 F at 1.75 to 2.02 Å, where Ta had 7 F at 1.93 to 2.01 Å (of which 1 F is now 2.65 Å away), and lies 0.4 Å off the site. At a charge of +1, with four unpaired electrons and 63% of the atoms' spin on one Fe, it has 6 F at 1.73 to 1.79 Å, where Ta had 7 F at 1.93 to 2.01 Å (of which 1 F is now 2.96 Å away), and lies 0.5 Å off the site, and 2 F atoms have moved 0.7 to 0.9 Å off their sites. At a charge of +2, with five unpaired electrons and 51% of the atoms' spin on one Fe, it has 6 F at 1.73 to 1.80 Å, where Ta had 7 F at 1.93 to 2.01 Å (of which 1 F is now 3.23 Å away), and lies 0.4 Å off the site, and one F atom has moved 1.4 Å away from the defect's site.", "Formation energy, not settled: 0.17 eV with the Fermi level in mid-gap (−1.14 eV at the valence-band top and −8.74 eV at the conduction-band bottom), under the conditions of growth that favour the defect most, with chemical potentials, counted from the elements at 0 K, of −7.21 eV for Fe and −16.29 eV for Ta, in equilibrium with F₂ gas at 1000 K and 1 bar and solid BaFeF₅ from the Materials Project. Where the energy is below zero, the defect would form until it had moved the Fermi level.", "At a charge of 0 the defect can capture an electron from the conduction-band bottom, which frees 4.81 eV. Its luminescence isn't settled, since its levels aren't, so these numbers are only for information. The atoms then move, by 9.8 amu^½ Å in mass-weighted distance, and give 1.76 eV to phonons, so the emission peaks at 3.05 eV. Of that relaxation, 0.62 eV is the correction for the cell's size, mostly for the ions' polarisation beyond it. The motion and its forces are only those within the cell. By the forces that set off that motion, the phonons' mean energy is 57 meV, and so the Huang–Rhys factor is 31. That makes the band 0.75 eV wide at half its height in the cold, and 0.83 eV at 300 K. The two states' parabolas cross 1.3 eV up, which is the classical barrier to capture without light. Any error in HSE06's gap passes into these energies. This capture is at the level (0/−1), 3.25 eV above the valence-band top and 4.81 eV below the conduction-band bottom. That isn't among the levels above, since the state at a charge of −1 misses being stable by 0.21 eV where it comes nearest. In that state, with four unpaired electrons and 87% of the atoms' spin on one Fe, it has 6 F at 1.80 to 2.02 Å, where Ta had 7 F at 1.93 to 2.01 Å (of which 1 F is now 2.28 Å away).", "At a charge of +3, +2, −1 and −3 at least one starting structure didn't settle, or rearranged the whole cell, and is left out. Where Fe has a partly filled d or f shell, its levels are less sure, since r²SCAN misplaces such a shell. The spin isn't settled, since with one unpaired electron the charge of +2 lies only about 0.01 eV higher than with five; and with three unpaired electrons the charge of 0 lies only about 0.08 eV higher than with five.", "The remaining notes are on the crystal's structure and ground state.", "Learned potentials relaxed some other structures of this formula and put them higher, and DFT didn't calculate them, so one may still be lower."]}, "run_times": {"this_property": ["Our DFT code, r²SCAN single point (72 atoms, 3×3×3 k-mesh): 11 s on 16 vCPUs (AMD EPYC).", "Our DFT code, HSE06 single point with band energies (72 atoms, 2×2×2 k-mesh, bands at 2 k-points): 5.7 min on 32 vCPUs (AMD EPYC).", "Our DFT code, r²SCAN single point with band energies (72 atoms, 3×3×3 k-mesh, bands at 4 k-points): 15 s on 16 vCPUs (AMD EPYC).", "Our DFT code, r²SCAN DFPT Γ-point phonons, permittivity and Born charges with their ground state (72 atoms, 3×3×3 k-mesh, further k-points of its own for the field's response): 5.8 min on 16 vCPUs (AMD EPYC).", "pydefect, finite-size charge corrections, 35 runs: 2 to 4 s each on 4 vCPUs, summing to 84 s.", "Its runs, timed or not, include those on the perfect crystal, and any on an element, but not those behind its hull of competing phases."]}}